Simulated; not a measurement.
{"formula": "Ca3Pt3Si", "space_group": "C2/m", "property": "plasma frequency and Fermi velocity", "method": {"name": "r²SCAN", "program": "The DFT code and BoltzTraP2 26.3.1", "known_error": "In our tests on 28 metals, its plasma frequencies missed the measured ones by 13% in the median and were mostly too high, most of all in the magnets Fe and FeSn, at 1.7 and 2.6 times the measured."}, "notes": ["BoltzTraP2 interpolated the bands from 1710 irreducible k-points. The sums over the Fermi surface are at 300 K, without spin–orbit coupling. The plasma frequency is Drude's, unscreened. All electrons are taken to have one mean free path λ, which isn't calculated. Correlations that make electrons heavier are left out."], "structure": {"cell": {"a": 10.494, "b": 4.244, "c": 14.557, "beta": 110.91}, "sites": [["Ca", "4i", 0.0218, 0, 0.3812], ["Ca", "4i", 0.1021, 0, 0.9245], ["Ca", "4i", 0.2542, 0, 0.2263], ["Pt", "4i", 0.3503, 0, 0.4563], ["Pt", "4i", 0.3848, 0, 0.9202], ["Pt", "4i", 0.4328, 0, 0.7513], ["Si", "4i", 0.2606, 0, 0.5938]], "relaxed_in": "r²SCAN", "starting_structure": "a calculated one from the Alexandria database"}, "values": {"plasma_frequency_eV": 3.35, "rms_fermi_velocity_1e5_m_per_s": 4.93, "resistivity_times_mean_free_path_1e-16_ohm_m2": 23.7, "lowest_plasma_frequency_eV": 2.27, "highest_plasma_frequency_eV": 4.09, "resistivity_times_mean_free_path_along_best_axis_1e-16_ohm_m2": 17.2, "resistivity_times_mean_free_path_along_worst_axis_1e-16_ohm_m2": 43.8}, "ground_state": {"method": "r²SCAN", "program": "dft", "energy_above_hull_meV_per_atom": 54, "magnetic_order": "none"}, "notes_on_the_results": {"notes": ["The plasma frequency is 4.09 eV at 5° from the normal to the ab plane, 3.43 along b and 2.27 at 5° from a, with a root mean square of 3.35. On their own k-mesh, these sums have 0.38 states per eV and atom at the Fermi level.", "The resistivity times λ is 17.2 × 10⁻¹⁶ Ω m² at 2° from the normal to the ab plane, 22.0 along b and 43.8 at 2° from a, with a harmonic mean of 23.7."]}, "run_times": {"this_property": ["r²SCAN single point with band energies, 8 runs (14 atoms, 144 k-points): from 21 s (bands at 82 k-points) to 61 s (bands at 855 k-points) on 16 vCPUs (AMD EPYC), summing to 5.4 min.", "BoltzTraP2, band interpolation and Boltzmann transport, 4 runs (14 atoms, 7 bands): from 3 s (82 irreducible k-points) to 13 s (1,710 irreducible k-points) on 4 vCPUs (AMD EPYC), summing to 24 s.", "Together these used 88 vCPU-minutes."]}}